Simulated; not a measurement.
{"subject": "A step of wet etching: the Ge–Sn bond of GeH₃–SnH₃, attacked in water by HF₂⁻, with 3 further water molecules", "context": "The cluster is a free molecule that stands for one site of GeSn, with no lattice to hold it. The etchant is met in buffered and dilute HF. Clusters and etchants are crossed systematically, so this needn't be a workable etch, and one step's rate isn't a film's etch rate.", "cluster_smiles": "[GeH3:1][SnH3:2]", "etchant_smiles": "[F-:3].F", "numbered_atoms": "1 is the centre, 2 leaves it, and 3 or an atom like it attacks. Protons on N, O, S and halogens are free to move, so the names are of the starting forms.", "total_charge": -1, "method": {"search": "A learned potential (OrbMol-v2), with a correction for the solvent that we fitted to DFT, searched at random for the complexes, intermediates and saddles, with protons passing directly or by way of the other molecules. It kept only paths on which the named etchant breaks the named bond, though a water may bind the centre too, and which leave the cluster's other bonds whole. So an attack by another of the molecules, on another bond or on a capping group may be faster. Most of that search ran on a quicker network that we taught to copy the potential, which then refined the lowest. All structures are closed shells, so no path by way of radicals, or of the solid's own electrons and holes, was searched.", "structures_and_vibrations": "B3LYP-D4 in PySCF, in a C-PCM continuum of water with SMD's radii (but at least 2 Å for metals), then converged the lowest candidates, followed each saddle downhill to both its ends by relaxations in short steps, and gave the vibrations, by differences of its forces. Its basis is def2-SVP on H to F, and def2-TZVP on heavier atoms without the main groups' f functions, with diffuse functions on N, chalcogens and halogens. Every structure, vibration and energy here is from DFT or beyond. ", "energies": "Final energies are single points by PySCF, in the def2-TZVPD basis with density fitting, in SMD's continuum of water at 25 °C, with SMD18's radii for Br and I and at least 2 Å for each metal. Elements past Kr have def2's scalar-relativistic core potentials, and there is no other relativity, no spin–orbit coupling and no counterpoise correction. The second continuum is C-PCM, with 1.2 times the van der Waals radii (1.32 Å for H, and at least 2.4 Å for metals) and no surface tensions. The values in a vacuum are on the same structures. There most ions with two or more negative charges don't bind their last electrons, which only the basis holds in. CCSD(T) is a composite estimate of its basis limit in a vacuum, with ωB97M-V's solvation energy added: Hartree–Fock in quadruple zeta, MP2's correlation extrapolated from triple and quadruple zeta (both by PySCF), and Psi4's DLPNO-CCSD(T) less its local MP2 in triple zeta, with its normal cut-offs, but for a tight one on pairs and looser ones on triples. The bases are jun-cc-pV(n+d)Z for H, B to F and Al to Cl, cc-pwCVnZ for the d block, and aug-cc-pwCVnZ less its highest diffuse shell for the heavier p block, with core potentials from Cu on. The d block's outer cores and the heavier p block's d shells are correlated, and other cores are frozen. On 14 small reactions of ours, the local approximation was 0.014 eV (0.6% of their mean size) from canonical CCSD(T) on average, and at most 0.04 eV (3%), and bound every complex a little too weakly.", "charges_and_bond_orders": "Charges, Wiberg's bond orders (both in intrinsic atomic orbitals) and frontier levels are ωB97M-V's in SMD. Atoms are numbered by their lines in that point's own structure, and angles are in degrees.", "free_energies": "A free energy adds to each method's energy the zero-point and thermal terms of a rigid rotor and harmonic oscillator, with Grimme's free-rotor entropy for soft modes, at 1 mol/L. Each state is the lowest arrangement that was found for it, with no symmetry number or entropy of conformers, so values are for one bond. Changes of conformer and of hydrogen bonds, the moves of protons away from an intermediate's centre or within the reactants' and products' complexes, and a metal's uptake of water are all taken to be fast.", "barriers_and_rates": "The barrier is the largest rise in free energy along the path, from the separate reactants, their complex, or any intermediate that is reached before that rise's top. B3LYP-D4, with estimated thermal terms, judges which minima off the path are so reached. But where such a minimum seemed deep enough to raise the barrier, and its way in lay within about 30 kJ/mol of that top, ωB97M-V at 25 °C settles it for all methods. Every method's barrier is along the path that is lowest by ωB97M-V, which needn't be its own lowest. Rates are Eyring's, with no tunnelling or recrossing. The continuum is that of pure water at 25 °C at every temperature, which is a rough stand-in for a hot or concentrated bath, and its own entropy is counted in the energy. Bringing molecules together costs a gas's entropy here, so a barrier from the separate reactants probably grows too fast with temperature, by roughly 15 kJ/mol in 100 K, and these rates give no reliable activation energy."}, "known_errors": "These calculations missed their check against measurements, in every method. On 31 measured rates of molecules in water, ωB97M-V's barriers are 13 kJ/mol (17%) off on average, which is over a hundredfold in rate. It orders 49 of 53 clearly different pairs of molecules' rates rightly, but its differences are about as far off as the measured ones are large. Against 19 etch rates of Si, Ge and their compounds, each taken as one site's barrier, it's 27 kJ/mol (30%) off, and orders only 16 of 21 clear pairs rightly, so it doesn't predict selectivities. Its 22 activation energies are 30 kJ/mol (51%) too low on average. No molecule tested an oxidation, fluoride's attack on Si, or any bond of Si or Ge but Si–O, and nothing tested HfO₂, ZrO₂, a low-k film or any III–V compound but AlN. In our own tests, three new searches in place of the one, with an earlier and less thorough way of following them up, moved 102 barriers by 4 kJ/mol (6%) on average, 13 of them by over 10, and by at most 26. Converging and vibrating the structures again in a triple-zeta basis on every atom moved 21 smaller cases' barriers by 1.2 kJ/mol (1.4%) on average, and by at most 4. The forces leave out the grid's response. Adding it, on a finer grid, moved 34 structures' free energies by 0.3 kJ/mol on average (0.4% of a typical barrier), and by at most 3.", "separate_reactants": {"about": "The zero of every level is the cluster alone at 1 mol/L, and the etchant together with its waters at 1 mol/L, each in the continuum. The etchant's waters are arranged as in a further search, for forms with fewer hydrogen bonds, whose softer vibrations lower the free energy. ", "cluster": {"centre": "Ge1", "centre's_charge": 0.16, "centre's_neighbours": [{"atoms": "Ge1–Sn2", "group": "SnH₃, which leaves", "length_ang": 2.61, "bond_order": 0.97, "charge": 0.59}, {"atoms": "Ge1–H3", "group": "H", "length_ang": 1.544, "bond_order": 0.97, "charge": -0.09, "angle_from_the_leaving_atom": 111}, {"atoms": "Ge1–H4", "group": "H", "length_ang": 1.543, "bond_order": 0.97, "charge": -0.09, "angle_from_the_leaving_atom": 110}, {"atoms": "Ge1–H5", "group": "H", "length_ang": 1.543, "bond_order": 0.97, "charge": -0.09, "angle_from_the_leaving_atom": 111}], "highest_filled_eV": -9.477, "lowest_empty_eV": 1.099}, "etchant_with_its_waters": {"molecules": "HF₂⁻ + 3 H₂O", "highest_filled_eV": -11.33, "imaginary_modes_counted_as_real_per_cm": ["52i"]}}, "mechanism": "direct: no adduct of the new group was found to lie on the path", "lowest_path_found": [{"point": "the reactants' complex", "molecules": "GeSnH₆ + HF₂⁻ + 3 H₂O", "free_energy_at_25_C_kJ_per_mol": {"ωB97M-V": 38.8, "PBE0-D3(BJ)": 35.2, "r²SCAN-D4": 35.1, "LC-ωPBE-D3(BJ)": 38.3, "ωB97M-V in C-PCM": 44.2}, "energy_without_thermal_terms_by_ωB97M-V_kJ_per_mol": -22.5, "centre": "Ge1", "centre's_charge": 0.15, "centre's_neighbours": [{"atoms": "Ge1–Sn2", "group": "SnH₃, which leaves", "length_ang": 2.61, "bond_order": 0.98, "charge": 0.56}, {"atoms": "Ge1–H8", "group": "H", "length_ang": 1.544, "bond_order": 0.97, "charge": -0.09, "angle_from_the_leaving_atom": 111}, {"atoms": "Ge1–H9", "group": "H", "length_ang": 1.542, "bond_order": 0.97, "charge": -0.09, "angle_from_the_leaving_atom": 111}, {"atoms": "Ge1–H10", "group": "H", "length_ang": 1.54, "bond_order": 0.97, "charge": -0.09, "angle_from_the_leaving_atom": 111}]}, {"point": "held point 1", "what": "No lower saddle was found for this part, in which Ge1–F3 forms and Ge1–Sn2 breaks. In its place this is the structure relaxed with Ge1–Sn2 held apart, from which DFT falls to the bonded side when it's let go.", "force_left_on_that_bond_eV_per_ang": 0.07, "free_energy_at_25_C_kJ_per_mol": {"ωB97M-V": 129.4, "PBE0-D3(BJ)": 129.3, "r²SCAN-D4": 121.6, "LC-ωPBE-D3(BJ)": 151.5, "ωB97M-V in C-PCM": 129.2}, "energy_without_thermal_terms_by_ωB97M-V_kJ_per_mol": 70.3, "centre": "Ge1", "centre's_charge": 0.89, "centre's_neighbours": [{"atoms": "Ge1–Sn2", "group": "SnH₃, which leaves", "length_ang": 4.188, "bond_order": 0, "charge": -0.17}, {"atoms": "Ge1–F3", "group": "F", "length_ang": 1.822, "bond_order": 0.57, "charge": -0.59, "hydrogen_bonds_accepted": 1, "angle_from_the_leaving_atom": 149}, {"atoms": "Ge1–H8", "group": "H", "length_ang": 1.529, "bond_order": 0.95, "charge": -0.09, "angle_from_the_leaving_atom": 73}, {"atoms": "Ge1–H9", "group": "H", "length_ang": 1.527, "bond_order": 0.94, "charge": -0.09, "angle_from_the_leaving_atom": 55}, {"atoms": "Ge1–H10", "group": "H", "length_ang": 1.531, "bond_order": 0.94, "charge": -0.09, "angle_from_the_leaving_atom": 106}]}, {"point": "intermediate 1", "what": "an intermediate with the bond broken and a new group on the centre", "molecules": "GeH₃F + SnH₃⁻ + HF + 3 H₂O", "free_energy_at_25_C_kJ_per_mol": {"ωB97M-V": 123.1, "PBE0-D3(BJ)": 114.1, "r²SCAN-D4": 101.8, "LC-ωPBE-D3(BJ)": 145.8, "ωB97M-V in C-PCM": 117.3}, "energy_without_thermal_terms_by_ωB97M-V_kJ_per_mol": 54.6, "centre": "Ge1", "centre's_charge": 0.69, "centre's_neighbours": [{"atoms": "Ge1–Sn2", "group": "SnH₃, which leaves", "length_ang": 3.614, "bond_order": 0.14, "charge": 0.09}, {"atoms": "Ge1–F3", "group": "F", "length_ang": 2.005, "bond_order": 0.34, "charge": -0.66, "hydrogen_bonds_accepted": 1, "angle_from_the_leaving_atom": 167}, {"atoms": "Ge1–H8", "group": "H", "length_ang": 1.532, "bond_order": 0.94, "charge": -0.09, "angle_from_the_leaving_atom": 101}, {"atoms": "Ge1–H9", "group": "H", "length_ang": 1.528, "bond_order": 0.94, "charge": -0.1, "angle_from_the_leaving_atom": 83}, {"atoms": "Ge1–H10", "group": "H", "length_ang": 1.528, "bond_order": 0.94, "charge": -0.1, "angle_from_the_leaving_atom": 83}]}, {"point": "held point 2", "what": "No lower saddle was found for this part, in which Ge1–O7 forms. In its place this is the structure relaxed with Ge1–O7 held apart, from which DFT falls to the bonded side when it's let go.", "force_left_on_that_bond_eV_per_ang": 0.06, "free_energy_at_25_C_kJ_per_mol": {"ωB97M-V": 128.9, "PBE0-D3(BJ)": 129.4, "r²SCAN-D4": 121.0, "LC-ωPBE-D3(BJ)": 151.3, "ωB97M-V in C-PCM": 128.3}, "energy_without_thermal_terms_by_ωB97M-V_kJ_per_mol": 70.6, "centre": "Ge1", "centre's_charge": 0.88, "centre's_neighbours": [{"atoms": "Ge1–Sn2", "group": "SnH₃, which leaves", "length_ang": 4.692, "bond_order": 0, "charge": -0.18}, {"atoms": "Ge1–F3", "group": "F", "length_ang": 1.825, "bond_order": 0.56, "charge": -0.59, "hydrogen_bonds_accepted": 1, "angle_from_the_leaving_atom": 80}, {"atoms": "Ge1–O7", "group": "OH₂", "length_ang": 3.458, "bond_order": 0, "charge": -0.83, "hydrogen_bonds_accepted": 0, "angle_from_the_leaving_atom": 94}, {"atoms": "Ge1–H8", "group": "H", "length_ang": 1.531, "bond_order": 0.95, "charge": -0.09, "angle_from_the_leaving_atom": 113}, {"atoms": "Ge1–H9", "group": "H", "length_ang": 1.527, "bond_order": 0.94, "charge": -0.09, "angle_from_the_leaving_atom": 25}, {"atoms": "Ge1–H10", "group": "H", "length_ang": 1.529, "bond_order": 0.94, "charge": -0.09, "angle_from_the_leaving_atom": 130}]}, {"point": "intermediate 2", "what": "an intermediate with the bond broken and a new group on the centre", "molecules": "GeH₅OF + SnH₃⁻ + HF + 2 H₂O", "free_energy_at_25_C_kJ_per_mol": {"ωB97M-V": 122.4, "PBE0-D3(BJ)": 124.3, "r²SCAN-D4": 110.7, "LC-ωPBE-D3(BJ)": 147.8, "ωB97M-V in C-PCM": 113.7}, "energy_without_thermal_terms_by_ωB97M-V_kJ_per_mol": 58.9, "centre": "Ge1", "centre's_charge": 0.84, "centre's_neighbours": [{"atoms": "Ge1–Sn2", "group": "SnH₃, which leaves", "length_ang": 6.063, "bond_order": 0, "charge": -0.16}, {"atoms": "Ge1–F3", "group": "F", "length_ang": 1.885, "bond_order": 0.47, "charge": -0.63, "hydrogen_bonds_accepted": 1, "angle_from_the_leaving_atom": 74}, {"atoms": "Ge1–O7", "group": "OH₂", "length_ang": 2.405, "bond_order": 0.21, "charge": -0.74, "hydrogen_bonds_accepted": 0, "angle_from_the_leaving_atom": 105}, {"atoms": "Ge1–H8", "group": "H", "length_ang": 1.527, "bond_order": 0.95, "charge": -0.09, "angle_from_the_leaving_atom": 144}, {"atoms": "Ge1–H9", "group": "H", "length_ang": 1.526, "bond_order": 0.94, "charge": -0.1, "angle_from_the_leaving_atom": 33}, {"atoms": "Ge1–H10", "group": "H", "length_ang": 1.526, "bond_order": 0.94, "charge": -0.1, "angle_from_the_leaving_atom": 98}], "imaginary_modes_counted_as_real_per_cm": ["13i", "6i"]}, {"point": "saddle 1", "what": "Between the two ends of its descents, H14 moves from F3 to Sn2.", "unstable_mode_per_cm": "972i", "that_mode_mostly_changes": ["F3–H14", "Sn2–H14"], "free_energy_at_25_C_kJ_per_mol": {"ωB97M-V": 133.6, "PBE0-D3(BJ)": 137.8, "r²SCAN-D4": 123.4, "LC-ωPBE-D3(BJ)": 148.0, "ωB97M-V in C-PCM": 120.2}, "energy_without_thermal_terms_by_ωB97M-V_kJ_per_mol": 78.7, "centre": "Ge1", "centre's_charge": 0.85, "centre's_neighbours": [{"atoms": "Ge1–Sn2", "group": "SnH₄, which leaves", "length_ang": 4.229, "bond_order": 0, "charge": 0.1}, {"atoms": "Ge1–F4", "group": "F", "length_ang": 1.874, "bond_order": 0.48, "charge": -0.67, "hydrogen_bonds_accepted": 0, "angle_from_the_leaving_atom": 97}, {"atoms": "Ge1–O6", "group": "OH₂", "length_ang": 2.367, "bond_order": 0.23, "charge": -0.76, "hydrogen_bonds_accepted": 0, "angle_from_the_leaving_atom": 84}, {"atoms": "Ge1–H8", "group": "H", "length_ang": 1.528, "bond_order": 0.94, "charge": -0.11, "angle_from_the_leaving_atom": 70}, {"atoms": "Ge1–H9", "group": "H", "length_ang": 1.53, "bond_order": 0.94, "charge": -0.11, "angle_from_the_leaving_atom": 162}, {"atoms": "Ge1–H10", "group": "H", "length_ang": 1.528, "bond_order": 0.93, "charge": -0.11, "angle_from_the_leaving_atom": 49}], "other_changing_bonds": [{"atoms": "Sn2–H14", "length_ang": 1.973, "bond_order": 0.59}, {"atoms": "F3–H14", "length_ang": 1.191, "bond_order": 0.34}]}, {"point": "the products' complex", "molecules": "GeH₃F₂⁻ + SnH₄ + 3 H₂O", "free_energy_at_25_C_kJ_per_mol": {"ωB97M-V": 48.8, "PBE0-D3(BJ)": 67.3, "r²SCAN-D4": 53.7, "LC-ωPBE-D3(BJ)": 57.4, "ωB97M-V in C-PCM": 52.8}, "energy_without_thermal_terms_by_ωB97M-V_kJ_per_mol": -12.5, "centre": "Ge1", "centre's_charge": 0.87, "centre's_neighbours": [{"atoms": "Ge1–Sn2", "group": "SnH₄, which leaves", "length_ang": 5.007, "bond_order": 0, "charge": 0.64}, {"atoms": "Ge1–F3", "group": "F", "length_ang": 1.997, "bond_order": 0.36, "charge": -0.68, "hydrogen_bonds_accepted": 1}, {"atoms": "Ge1–F4", "group": "F", "length_ang": 1.997, "bond_order": 0.36, "charge": -0.68, "hydrogen_bonds_accepted": 1}, {"atoms": "Ge1–H8", "group": "H", "length_ang": 1.532, "bond_order": 0.94, "charge": -0.12}, {"atoms": "Ge1–H9", "group": "H", "length_ang": 1.53, "bond_order": 0.93, "charge": -0.13}, {"atoms": "Ge1–H10", "group": "H", "length_ang": 1.531, "bond_order": 0.93, "charge": -0.13}], "imaginary_modes_counted_as_real_per_cm": ["38i"]}], "barrier": {"at_25_C_kJ_per_mol": {"ωB97M-V": 133.6, "PBE0-D3(BJ)": 137.8, "r²SCAN-D4": 123.4, "LC-ωPBE-D3(BJ)": 151.5, "ωB97M-V in C-PCM": 129.2}, "range_over_the_methods_kJ_per_mol": 28.1, "that_range_as_percent_of_ωB97M-V's_barrier": 21, "by_ωB97M-V_it_runs": "from the separate reactants to saddle 1", "its_parts_by_ωB97M-V_kJ_per_mol": {"energy_in_a_vacuum": 27.2, "the_continuum": 51.5, "zero_point_energy": -0.3, "thermal_enthalpy": -2.9, "minus_T_times_entropy": 58.0}, "the_same_rise_by_the_structures'_B3LYP-D4_kJ_per_mol": 141.9}, "rates": [{"celsius": 25, "barrier_by_ωB97M-V_kJ_per_mol": 133.6, "log10_of_the_rate_per_second_with_1_mol_per_L_of_etchant": {"ωB97M-V": -10.6, "PBE0-D3(BJ)": -11.4, "r²SCAN-D4": -8.8, "LC-ωPBE-D3(BJ)": -13.7, "ωB97M-V in C-PCM": -9.8}, "log10_of_the_dilute_rate_constant_from_the_separate_reactants_by_ωB97M-V_L_per_mol_s": -10.6}, {"celsius": 80, "barrier_by_ωB97M-V_kJ_per_mol": 144.0, "log10_of_the_rate_per_second_with_1_mol_per_L_of_etchant": {"ωB97M-V": -8.4, "PBE0-D3(BJ)": -9.0, "r²SCAN-D4": -6.9, "LC-ωPBE-D3(BJ)": -11.1, "ωB97M-V in C-PCM": -7.8}}], "net_reaction": {"about": "That bond's reaction with the neutral reagent, between separate molecules in the continuum with no explicit water, each at 1 mol/L but for water, which is pure. Against eight measured equilibria, ωB97M-V's net reactions are 28 kJ/mol (109%) too favourable for the four in which HF replaces a borate's OH, and 6 (47%) off on average for the rest. Against the NBS tables (Wagman et al., J. Phys. Chem. Ref. Data 11, Suppl. 2, 1982), ωB97M-V in SMD hydrates a lone HF 14 kJ/mol (43%) too weakly, and a water 4 kJ/mol (16%) too strongly, which by itself makes the side with HF too high.", "smiles": "F + [GeH3][SnH3] >> [F][GeH3] + [SnH4]", "free_energy_at_25_C_kJ_per_mol": {"ωB97M-V": -15.0, "PBE0-D3(BJ)": -0.6, "r²SCAN-D4": -12.2, "LC-ωPBE-D3(BJ)": -12.1, "CCSD(T)": -3.2, "ωB97M-V in C-PCM": -10.6}, "energy_without_thermal_terms_by_ωB97M-V_kJ_per_mol": -6.0}, "other_saddles_or_held_points": {"about": "These are the structures' own B3LYP-D4 energies, with no thermal terms, above the reactants' complex. None is on the paths above.", "list": [{"between": ["intermediate 1", "an intermediate with the bond broken and a new group on the centre"], "is_a_saddle": true, "energy_kJ_per_mol": 87.9, "changing_bonds_ang": ["Ge–F 2.33", "F–H 1.19", "O–H 1.17"]}, {"between": ["the reactants' complex", "an adduct"], "is_a_saddle": true, "energy_kJ_per_mol": 89.6, "changing_bonds_ang": ["Ge–F 2.42"]}, {"between": ["the reactants' complex", "intermediate 2"], "is_a_saddle": true, "energy_kJ_per_mol": 103.7, "changing_bonds_ang": ["Ge–Sn 4.11", "Ge–F 1.83", "Ge–O 3.38"]}, {"between": ["the products' complex", "an intermediate with the bond broken and a new group on the centre"], "is_a_saddle": true, "energy_kJ_per_mol": 108.9, "changing_bonds_ang": ["Sn–H 1.97", "O–H 1.28"]}, {"between": ["the products' complex", "intermediate 1"], "is_a_saddle": true, "energy_kJ_per_mol": 110.2, "changing_bonds_ang": ["Sn–H 1.94", "F–H 1.23"]}]}, "starts_in_the_search": 9104, "series": ["MH₃–M′H₃, in which what changes is the elements M and M′", "GeH₃–SnH₃ with each etchant"], "structures_ang": {"the separate cluster": ["Ge -0.164 -1.088 -0.749", "Sn 0.156 1.044 0.721", "H -1.612 -1.182 -1.276", "H 0.789 -1.053 -1.963", "H 0.135 -2.367 0.061", "H -0.197 2.469 -0.172", "H 1.773 1.162 1.289", "H -0.880 1.014 2.090"], "the reactants' complex": ["Ge 0.772 -1.869 0.727", "Sn -1.096 -1.179 2.414", "F 2.354 1.109 -2.347", "F 1.934 2.436 -0.535", "O -1.769 0.362 -1.135", "O 0.164 -0.385 -3.022", "O -0.487 2.169 0.484", "H 1.856 -2.711 1.435", "H 0.184 -2.717 -0.419", "H 1.450 -0.628 0.119", "H -2.615 -1.039 1.621", "H -0.746 0.343 3.135", "H -1.266 -2.332 3.676", "H 2.153 1.756 -1.459", "H -2.060 -0.371 -0.571", "H -1.320 0.991 -0.516", "H -0.511 -0.149 -2.347", "H 0.954 0.144 -2.777", "H 0.436 2.260 0.136", "H -0.387 1.811 1.380"], "held point 1": ["Ge -0.905 -0.095 2.229", "Sn -0.631 -3.182 -0.586", "F -0.847 1.686 2.614", "F 2.710 1.160 0.048", "O -1.292 0.735 -1.357", "O 1.235 3.123 1.367", "O 1.329 0.139 -1.626", "H -2.293 -0.276 1.613", "H 0.263 -0.285 1.265", "H -0.723 -0.754 3.599", "H -0.820 -4.201 -2.065", "H 0.871 -2.430 -1.281", "H -1.665 -1.886 -1.329", "H 2.111 0.702 -0.662", "H -1.700 1.081 -2.166", "H -1.543 -0.216 -1.338", "H 0.510 2.642 1.807", "H 1.753 2.427 0.916", "H 1.245 -0.836 -1.498", "H 0.391 0.465 -1.551"], "intermediate 1": ["Ge 1.413 0.194 -1.306", "Sn -0.639 3.057 -2.112", "F 2.227 -1.489 -0.583", "F -1.554 -2.445 0.080", "O 0.544 -2.328 1.213", "O -0.019 -0.008 2.517", "O -2.054 0.230 0.694", "H 2.600 0.398 -2.253", "H 0.189 -0.585 -1.787", "H 1.440 0.829 0.083", "H -0.169 3.589 -0.457", "H 0.700 1.730 -2.012", "H -1.802 1.864 -1.411", "H -0.620 -2.422 0.566", "H 0.430 -1.516 1.776", "H 1.234 -2.071 0.539", "H -0.743 0.199 1.874", "H 0.684 0.628 2.311", "H -1.974 -0.679 0.339", "H -1.888 0.823 -0.070"], "held point 2": ["Ge -1.673 -1.415 0.179", "Sn 2.832 -0.852 1.364", "F -0.865 -2.418 -1.114", "F -1.464 2.333 -0.170", "O 0.697 1.593 -0.898", "O 1.088 -0.752 -2.204", "O -2.750 1.286 2.050", "H -2.400 -2.459 1.031", "H -0.492 -0.733 0.867", "H -2.590 -0.502 -0.634", "H 3.044 -1.102 -0.423", "H 4.534 -0.249 1.485", "H 2.248 0.847 1.080", "H -0.541 1.981 -0.480", "H 1.274 1.382 -0.126", "H 0.714 0.756 -1.438", "H 1.856 -0.948 -1.624", "H 0.417 -1.411 -1.937", "H -2.298 1.633 1.254", "H -3.631 1.033 1.736"], "intermediate 2": ["Ge -1.979 -1.174 -0.001", "Sn 3.938 -0.251 0.944", "F -1.069 -2.460 -1.035", "F -1.244 2.447 0.492", "O 0.729 1.528 -0.497", "O 1.021 -0.837 -1.812", "O -3.072 0.592 1.213", "H -3.173 -2.026 0.425", "H -0.865 -0.941 1.016", "H -2.180 -0.161 -1.124", "H 2.915 -1.415 -0.003", "H 4.249 0.711 -0.551", "H 2.477 0.769 1.313", "H -0.400 2.009 0.059", "H 1.402 1.315 0.195", "H 0.663 0.686 -1.024", "H 1.764 -1.074 -1.213", "H 0.333 -1.510 -1.623", "H -3.051 0.442 2.171", "H -2.460 1.346 1.054"], "saddle 1": ["Ge -1.003 2.153 0.206", "Sn -1.537 -1.660 1.954", "F -0.506 -1.727 -1.035", "F -1.617 3.168 1.658", "O 2.204 -1.679 -0.715", "O -0.261 0.914 -1.669", "O 2.482 0.924 -1.548", "H -2.352 1.563 -0.200", "H -0.436 3.316 -0.611", "H -0.030 1.273 0.989", "H -2.286 -3.064 2.706", "H -0.348 -1.309 3.200", "H -2.737 -0.457 2.400", "H -0.919 -1.730 0.082", "H 1.228 -1.758 -0.806", "H 2.373 -1.783 0.234", "H -0.414 -0.041 -1.488", "H 0.725 0.994 -1.705", "H 2.940 0.925 -2.402", "H 2.493 -0.020 -1.250"], "the products' complex": ["Ge -1.621 0.794 -1.523", "Sn 2.707 0.352 0.956", "F -2.239 2.073 -0.119", "F -0.959 -0.542 -2.852", "O -0.887 -1.804 1.290", "O -1.181 0.927 2.040", "O 0.368 -2.187 -1.234", "H -2.122 1.716 -2.639", "H -0.191 0.950 -1.003", "H -2.563 -0.267 -0.949", "H 4.319 0.842 1.272", "H 2.587 -0.168 -0.671", "H 2.283 -0.932 2.003", "H -0.099 -1.615 -1.893", "H -0.972 -0.846 1.483", "H -0.461 -1.864 0.408", "H -0.266 1.249 2.056", "H -1.595 1.409 1.282", "H 1.655 1.678 1.214", "H 1.234 -1.764 -1.121"]}, "run_times": ["search by a learned potential (OrbMol-v2) plus a model of solvation, 2 runs (12 to 20 atoms): 333 to 923 s each on 16 vCPUs (AMD EPYC).", "convergence of saddles, with the descents to their ends, by B3LYP-D4 in C-PCM water, in PySCF, 10 runs (20 atoms): 207 to 1,131 s each on 8 vCPUs (AMD EPYC, Intel Xeon).", "relaxation of the lowest candidates by B3LYP-D4 in C-PCM water, in PySCF, 5 runs (20 atoms): 41 to 377 s each on 8 vCPUs (AMD EPYC).", "vibrations by B3LYP-D4 in C-PCM water, in PySCF, 7 runs (20 atoms): 296 to 539 s each on 16 vCPUs (AMD EPYC, Intel Xeon).", "search by a learned potential (OrbMol-v2) plus a model of solvation, 4 runs (2 to 8 atoms): 11 to 22 s each on 4 vCPUs (AMD EPYC).", "relaxation of the lowest candidates by B3LYP-D4 in C-PCM water, in PySCF, 5 runs (2 to 12 atoms): 12 to 105 s each on 4 vCPUs (AMD EPYC).", "vibrations by B3LYP-D4 in C-PCM water, in PySCF, 5 runs (2 to 12 atoms): 7 to 189 s each on 4 vCPUs (AMD EPYC).", "def2-TZVPD single points in PySCF, in four functionals in SMD water, and in ωB97M-V also in C-PCM and a vacuum, 12 runs (2 to 20 atoms): 11 to 493 s each on 4 vCPUs (AMD EPYC, Intel Xeon)."]}